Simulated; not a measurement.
{"formula": "Ba2AuAl4Ge3", "space_group": "P-4m2", "property": "relaxed structure and formation energy", "method": {"name": "r²SCAN", "program": "dft", "known_error": "On alloys and other crystals with few anions or none in our tests, it missed measured formation enthalpies by 0.05 eV per atom and volumes by 1.5% on average. Its competing phases and elements may have used any of our builds. Put on one zero, their energies agreed within 0.13 meV per atom in nine of ten, but about one magnetic run in fifty ended in another state."}, "notes": ["A learned potential took the relaxation's first steps, and DFT finished it. No distortion of lower symmetry was looked for, except any that an order of spins or orbitals brings, so the crystal may be unstable against one.", "The values with spin–orbit coupling rest on a further run, with no atom moved. All the others leave it out.", "The hull is built from a list of measured and predicted phases of these elements, in the same method. Most of those were relaxed by a learned potential and then loosely by DFT, which in a few left the potential's cell as it was.", "In our tests the cohesive energies of 22 transition metals missed by 0.4 eV per atom on average, and a compound carries its elements' errors in proportion.", "The states at the Fermi level are averaged over about 0.1 eV.", "A label such as Al1 counts that element's sites, in the structure's order.", "The formation energy is relative to bcc Ba, fcc Au, fcc Al and diamond Ge.", "Our list of phases has no other structure of this formula, so none was compared."], "structure": {"cell": {"a": 4.653, "c": 10.542}, "sites": [["Ba", "2g", 0, 0.5, 0.2455], ["Au", "1a", 0, 0, 0], ["Al", "1c", 0.5, 0.5, 0.5], ["Al", "1d", 0, 0, 0.5], ["Al", "2g", 0, 0.5, 0.8843], ["Ge", "1b", 0.5, 0.5, 0], ["Ge", "2g", 0, 0.5, 0.6249]], "relaxed_in": "r²SCAN", "before_relaxation": {"source": "a calculated one from the Alexandria database", "space_group": "P-4m2", "cell": {"a": 4.688, "c": 10.616}, "sites": [["Ba", "2g", 0, 0.5, 0.2465], ["Au", "1a", 0, 0, 0], ["Al", "1c", 0.5, 0.5, 0.5], ["Al", "1d", 0, 0, 0.5], ["Al", "2g", 0, 0.5, 0.8843], ["Ge", "1b", 0.5, 0.5, 0], ["Ge", "2g", 0, 0.5, 0.6266]]}}, "values": {"formation_energy_eV_per_atom": -0.448, "energy_above_hull_meV_per_atom": 103, "cohesive_energy_eV_per_atom": 3.8, "band_gap_eV": 0.0, "states_at_fermi_level_per_eV_per_atom": 0.25, "unenhanced_sommerfeld_coefficient_mJ_per_K2_per_mol_of_atoms": 0.59, "density_g_per_cm3": 5.8, "volume_Å3_per_atom": 22.82, "magnetic_order": "none", "formation_energy_with_spin_orbit_eV_per_atom": -0.455, "band_gap_with_spin_orbit_eV": 0.0, "states_at_fermi_level_with_spin_orbit_per_eV_per_atom": 0.24, "dimensions_of_bonding": 3, "is_polar": false, "nearest_neighbours_Å": {"Al–Ge": 2.63, "Au–Al": 2.63, "Ba–Au": 3.48}, "neighbours": {"Ba": "2 Au at 3.48 Å, 6 Ge (2 at 3.48 and 4 at 3.56 Å) and 9 Al (4 at 3.55, 4 at 3.56 and 1 at 3.81 Å) [1 more Ge at 4.00 Å]", "Au": "4 Al at 2.63 Å, 4 Ge at 3.29 Å and 4 Ba at 3.48 Å", "Al1 and Al2": "4 Ge at 2.67 Å, 4 Al at 3.29 Å and 4 Ba at 3.55 Å", "Al3": "2 Au at 2.63 Å, 3 Ge (2 at 2.63 and 1 at 2.73 Å) and 5 Ba (4 at 3.56 and 1 at 3.81 Å)", "Ge1": "4 Al at 2.63 Å, 4 Au at 3.29 Å and 4 Ba at 3.48 Å", "Ge2": "5 Al (4 at 2.67 and 1 at 2.73 Å) and 4 Ba at 3.56 Å [1 more Ba at 4.00 Å]"}, "lowest_mixture_of_other_formulas": [{"formula": "BaAl2Ge2", "space_group": "Pnma", "share_of_atoms": 0.5, "formation_energy_eV_per_atom": -0.495, "structure_is_from": "the Materials Project"}, {"formula": "BaAuAl2Ge", "space_group": "I4mm", "share_of_atoms": 0.5, "formation_energy_eV_per_atom": -0.609, "structure_is_from": "OQMD"}], "energy_above_that_mixture_meV_per_atom": 103}, "notes_on_the_results": {"notes": ["No lower state came from starting with parallel or opposed spins."]}, "run_times": {"relaxation_and_ground_state": ["The learned potential PET-MAD, first guess at the structure, which DFT may not use (10 atoms): 11 s on 4 vCPUs (AMD EPYC).", "r²SCAN single point, 6 runs (10 atoms): from 13 s (144 k-points, light settings) to 23 s (144 k-points, spin-polarised, light settings) on 4 vCPUs, summing to 1.9 min.", "r²SCAN single point, 3 runs (20 atoms, 72 k-points, spin-polarised, light settings): 12 to 30 s each on 16 vCPUs (AMD EPYC), summing to 58 s.", "r²SCAN relaxation (10 atoms, 192 k-points, 4 steps): 12 s on 16 vCPUs (AMD EPYC).", "r²SCAN single point with band energies (10 atoms, 196 k-points, bands at 121 k-points): 13 s on 16 vCPUs (AMD EPYC).", "r²SCAN single point with density of states (10 atoms, 147 k-points, 1,176-point k-mesh for the density of states): 11 s on 16 vCPUs (AMD EPYC).", "r²SCAN+SOC single point with density of states (10 atoms, 147 k-points, 1,176-point k-mesh for the density of states): 32 s on 16 vCPUs (AMD EPYC).", "Together these used 42 vCPU-minutes."]}}